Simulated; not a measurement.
{"formula": "Ca6SbSe4", "space_group": "Cmcm", "property": "Mössbauer parameters", "of": {"nucleus": "121Sb"}, "method": {"name": "r²SCAN+rVV10", "program": "dft", "known_error": "In our tests its isomer shifts missed 16 measured ones by 0.5 mm/s on average, and its quadrupole couplings missed 83 measured ones of various elements, three of them Sb's, by 10% in the median."}, "notes": ["The parameters are for atoms at rest. Velocities are for the γ ray of 37.13 keV. The coupling is eQVzz, for the ground level's tabulated quadrupole moment Q of −543 mb (Stone, IAEA, INDC(NDS)-0833, 2021).", "The hyperfine field rests on the calculated magnetic order, leaves out its orbital and dipolar parts, and isn't given as a value. At Sb in Pd₂MnSb it was 15% too large (Phys. Rev. C 13, OSTI 7362589).", "The isomer shift is against InSb, from the density at the nucleus by a straight line that is fitted to the measured shifts of 16 sites. In our tests that line put InSb itself at +0.47 mm/s, and not at zero. How well it ranks similar crystals hasn't been tested.", "Spin–orbit coupling is left out, which can move the gradients at and beside Sb. In our tests it moved some heavy elements' by next to nothing, and Bi's in Bi₂Se₃ by over half.", "The gradients are those of the magnetic state, whose order, uneven filling of the orbitals or slight distortion can give a site a gradient or an asymmetry that the structure's symmetry forbids.", "The remaining notes are on the crystal's structure and ground state.", "r²SCAN+rVV10 can give a metal moments that are too large, or that the real one lacks, and can choose the wrong order."], "caution": "The crystal's structure or ground state is in some doubt; see the notes after the results.", "values": {"sites": {"Sb": {"isomer_shift_mm_per_s": 1.49, "quadrupole_coupling_mm_per_s": 6.09, "Vzz_1e21_V_per_m2": -13.9, "asymmetry": 0.77, "Vzz_axis": "along a", "contact_hyperfine_field_T": null}}}, "structure": {"cell": {"a": 4.252, "b": 13.724, "c": 21.015}, "sites": [["Ca", "4a", 0, 0, 0], ["Ca", "4c", 0, 0.1681, 0.25], ["Ca", "8f", 0, 0.2707, 0.5873], ["Ca", "8f", 0, 0.4563, 0.1664], ["Sb", "4c", 0, 0.8357, 0.25], ["Se", "8f", 0, 0.0926, 0.1228], ["Se", "8f", 0, 0.3622, 0.0426]], "relaxed_in": "r²SCAN+rVV10", "starting_structure": "a calculated one from the Alexandria database"}, "ground_state": {"method": "r²SCAN+rVV10", "program": "dft", "energy_above_hull_meV_per_atom": 52, "magnetic_order": "ferromagnetic", "kind_of_order_is_decided_in_this_method": false}, "notes_on_the_results": {"notes": ["At Sb the calculation gives a contact hyperfine field of +8.1 T, counted as positive along the crystal's net spin moment.", "By Löwdin's projections, Sb's valence shell holds 1.59 s and 4.31 p electrons, of which the p orbital along the axis of Vzz holds 1.47 electrons, and the two across it 1.42 each on average. These counts move charge from anions to cations, so they compare only between sites with like neighbours, and to about 0.03 electron. In our tests an imbalance of under 0.2 electron followed the gradient poorly. In a few test crystals an s electron was worth about −19 mm/s of shift, and a p electron +1.", "The remaining notes are on the crystal's structure and ground state.", "The magnetic order is undecided, since a rougher run with opposed spins, which are slight within the atomic spheres, ended near or below parallel spins and wasn't followed up.", "The ground state's bands, in r²SCAN+rVV10, touch or overlap only slightly, and that functional can close a real gap."]}, "run_times": {"this_property": ["r²SCAN+rVV10 single point with electric field gradients, 2 runs (22 atoms, spin-polarised): 57 s (160 k-points) and 4.9 min (300 k-points) on 16 vCPUs.", "r²SCAN+rVV10 single point (22 atoms, 160 k-points, spin-polarised): 3.5 min on 16 vCPUs (Intel Xeon).", "Together these used 2.5 vCPU-hours."]}}